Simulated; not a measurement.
{"material": "amorphous Si₇₂Ca₂₈ oxide", "nominal_atomic_percent": {"Ca": 10.29, "O": 63.24, "Si": 26.47}, "how_its_cells_were_made": "The learned potential PET-MAD-S 1.6 cooled 6 melts of about 98 atoms (starting temperature 4000 to 4400 K) at 87 to 96 K/ps, with its pressure corrected to DFT's, to 45% of their starting temperature, and then to 300 K in a few ps. VASP, in r²SCAN+rVV10 without spin, then relaxed each glass's atoms and volume at 0 K. Springs kept the hot anions from pairing. So fast a quench leaves more disorder than a real glass has, and the composition may really crystallise or unmix.", "cell": "Number 4 of 6. One cell's values scatter about the glass's.", "atoms_in_the_cell": {"Ca": 10, "O": 62, "Si": 26}, "structure": {"method": "A learned potential's quench, last relaxed in r²SCAN+rVV10 by our DFT code.", "cubic_cell_side_angstrom": 11.085, "positions_angstrom": {"Ca": [[1.38, 3.46, 8.45], [6.59, 2.94, 4.81], [5.76, 10.69, 10.31], [3.03, 0.17, 2.24], [3.59, 5.48, 10.56], [10.0, 5.46, 7.06], [6.94, 3.22, 8.99], [3.34, 10.39, 5.47], [10.91, 0.42, 1.12], [4.99, 7.67, 2.26]], "O": [[8.8, 8.27, 1.56], [2.76, 2.98, 10.66], [7.42, 0.4, 4.4], [7.89, 9.21, 7.06], [0.89, 4.62, 6.38], [8.13, 5.17, 8.72], [0.98, 7.2, 7.53], [3.66, 0.79, 6.98], [3.27, 9.03, 3.18], [2.05, 6.91, 2.39], [3.2, 5.91, 6.89], [10.17, 9.42, 8.21], [6.23, 7.17, 6.58], [8.48, 1.48, 8.21], [1.35, 1.93, 1.62], [5.94, 2.36, 6.96], [0.82, 5.05, 3.66], [6.07, 3.58, 2.8], [4.73, 1.92, 9.17], [3.27, 8.47, 7.3], [4.4, 7.0, 9.33], [10.67, 6.35, 1.67], [9.89, 10.42, 4.5], [9.59, 1.58, 3.27], [1.62, 10.28, 0.42], [0.78, 9.8, 6.18], [1.49, 0.03, 4.06], [3.56, 9.46, 9.8], [9.23, 2.21, 5.81], [7.37, 5.27, 5.08], [10.32, 3.32, 7.98], [1.66, 5.45, 9.41], [6.42, 9.3, 0.83], [5.24, 3.5, 0.09], [2.9, 3.98, 4.93], [0.49, 2.73, 4.61], [1.4, 10.37, 8.77], [5.56, 9.17, 8.21], [5.21, 4.74, 5.89], [8.56, 6.06, 0.14], [5.75, 9.67, 5.64], [7.23, 1.46, 10.42], [2.24, 7.5, 5.08], [1.5, 4.65, 1.12], [4.31, 0.9, 0.45], [10.9, 0.81, 7.34], [4.85, 0.12, 3.8], [8.27, 6.07, 2.76], [8.58, 10.69, 2.11], [5.25, 6.81, 4.18], [8.23, 7.8, 9.25], [10.35, 6.44, 9.26], [9.72, 6.39, 5.1], [0.58, 8.74, 3.66], [8.03, 10.33, 9.48], [1.34, 8.04, 10.05], [9.96, 0.89, 10.37], [9.24, 4.0, 3.97], [3.57, 3.3, 2.03], [4.75, 5.62, 1.4], [6.83, 9.22, 3.31], [3.54, 3.41, 7.45]], "Si": [[2.06, 8.07, 3.55], [9.77, 1.98, 7.36], [0.96, 5.72, 2.22], [4.28, 2.24, 10.71], [7.63, 9.35, 1.85], [5.98, 6.1, 5.35], [1.27, 4.13, 4.92], [1.93, 9.59, 10.11], [4.18, 8.4, 8.69], [2.19, 3.17, 1.17], [0.85, 6.79, 9.13], [6.15, 10.42, 4.23], [8.84, 0.19, 3.62], [5.04, 4.07, 1.73], [8.52, 0.82, 9.75], [8.75, 6.31, 9.63], [0.4, 10.09, 4.58], [6.36, 8.75, 6.84], [0.26, 10.37, 7.63], [9.99, 2.67, 4.42], [8.74, 5.55, 4.23], [2.36, 7.25, 6.65], [3.66, 4.53, 6.25], [9.1, 6.68, 1.53], [4.5, 2.0, 7.52], [8.61, 9.17, 8.51]]}}, "density": {"method": "The volume that VASP's r²SCAN+rVV10 gave after the learned potential's quench.", "known_error": "It was 4% from the measured density (root mean square) in 45 oxide glasses and dense films.", "g_per_cm3": 2.59}, "thermal_conductivity": {"method": "Calculated by the harmonic theory of Allen and Feldman, in r²SCAN+rVV10 without spin, by our plane-wave PAW DFT code. That relaxed the cell's atoms again at its volume, to 0.003 eV/Å, and found its force constants by perturbation theory, at 500 eV and Γ. They were interpolated to 4×4×4 wavevectors, with the long-ranged forces of the Born charges. A mode's diffusivity sums its couplings to the others by the heat flux, and we gave that sum's delta function a Gaussian's standard deviation of 1.4 meV, which is four spacings of the lower half of the modes. The modes have Bose–Einstein statistics, and the structure is frozen at every temperature. Anharmonicity, the long free paths of sound waves, any electrons' heat and a film's interfaces are left out.", "known_error": "It usually reads low, and it failed its check on films. For about 55 bulk oxide glasses at room temperature, it gave a median 0.8 of the measured value, and 0.65 to 1.1 for eight in ten. About a quarter of those were measured as diffusivities, which we multiplied by our own heat capacities. For 19 oxide and nitride films the median was 0.8 too, but that range was 0.5 to 1.6, and it predicted the changes between one laboratory's films no better than assuming none. In–Zn and In–Ga–Zn oxides read 0.45 to 0.75, and no oxide of Hf or Zr could be checked. Other temperatures are nearly unchecked, and the cold values can be much lower still, as Si₃N₄'s was at 100 K.", "at_300_k_w_per_m_k": 0.76, "along_x_y_and_z_at_300_k_w_per_m_k": [0.759, 0.784, 0.738], "by_temperature_w_per_m_k": {"100 K": 0.405, "150 K": 0.547, "200 K": 0.643, "250 K": 0.71, "300 K": 0.76, "400 K": 0.83, "500 K": 0.875, "600 K": 0.904}}, "dielectric_response": {"method": "Perturbation theory in r²SCAN+rVV10 by our DFT code, on a shifted 2×2×2 mesh, with the ions' part from the harmonic modes at Γ. One soft mode can dominate that part in a cell.", "known_error": "These weren't themselves checked against measurements. In 356 oxide cells both constants were a median 2% above those of a method in VASP, whose static constant erred by about 25% against measured oxides. That one was 1.6 to 1.8 times too high for five of nine films with much La or Zr, and only 0.4 to 0.6 of the four highest measured constants, those of Nb₂O₅, SrTa₂O₆, LaLuO₃ and a bismuth borate.", "electronic_dielectric_constant": 2.46, "static_dielectric_constant": 6.17, "mean_born_charges_e": {"Ca": 2.36, "O": -1.7, "Si": 3.15}}, "run_times": ["r²SCAN+rVV10 relaxation, perturbation theory with a field and Allen–Feldman sums in our DFT code (98 atoms): 340 s on 16 vCPUs (AMD EPYC)."]}